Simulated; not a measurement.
{"formula": "La3CoIn", "space_group": "P1", "property": "electric field gradients and quadrupole couplings", "method": {"name": "r²SCAN", "program": "dft", "known_error": "In our tests on 74 crystals, 83 quadrupole couplings of various elements lay typically 10% from the measured ones, and within 25% four times in five, though small ones can be far off."}, "notes": ["The gradients are for atoms at rest. Vzz is the tensor's principal value of largest size. A coupling is the size of eQVzz/h, for the isotope's tabulated quadrupole moment Q (Stone, IAEA, INDC(NDS)-0833, 2021). A site's number counts its element's sites in the structure's order.", "Spin–orbit coupling is left out, which can move the gradients at and beside In. In our tests it moved some heavy elements' by next to nothing, and Bi's in Bi₂Se₃ by over half.", "The remaining notes are on the crystal's structure and ground state.", "r²SCAN puts the magnetic metals Cr, Fe and Co too low in energy beside many of their compounds, so one that has been made can seem unstable, most of all where that element is among its competing phases."], "caution": "Some of these results are doubtful; see the notes after them.", "structure": {"cell": {"a": 6.133, "b": 7.069, "c": 7.379, "alpha": 82.68, "beta": 88.86, "gamma": 65.55}, "sites": [["La", "1a", 0, 0, 0], ["La", "1a", 0.0219, 0.5172, 0.3117], ["La", "1a", 0.4128, 0.152, 0.7777], ["La", "1a", 0.5047, 0.6327, 0.5725], ["La", "1a", 0.5446, 0.512, 0.0663], ["La", "1a", 0.9251, 0.0685, 0.4803], ["Co", "1a", 0.0913, 0.3559, 0.063], ["Co", "1a", 0.825, 0.317, 0.7769], ["In", "1a", 0.4671, 0.0431, 0.2498], ["In", "1a", 0.9776, 0.6342, 0.7704]], "relaxed_in": "r²SCAN", "starting_structure": "a calculated one from the Alexandria database"}, "values": {"sites": {"La1": {"Vzz_1e21_V_per_m2": -16.5, "asymmetry": 0.94, "isotope": "139La", "quadrupole_coupling_size_MHz": 82.1, "highest_NQR_line_MHz": 15.9}, "La2": {"Vzz_1e21_V_per_m2": -13.1, "asymmetry": 0.11, "isotope": "139La", "quadrupole_coupling_size_MHz": 65.1, "highest_NQR_line_MHz": 13.9}, "La3": {"Vzz_1e21_V_per_m2": 8.31, "asymmetry": 0.45, "isotope": "139La", "quadrupole_coupling_size_MHz": 41.4, "highest_NQR_line_MHz": 8.68}, "La4": {"Vzz_1e21_V_per_m2": -10.0, "asymmetry": 0.69, "isotope": "139La", "quadrupole_coupling_size_MHz": 49.8, "highest_NQR_line_MHz": 10.1}, "La5": {"Vzz_1e21_V_per_m2": -8.47, "asymmetry": 0.38, "isotope": "139La", "quadrupole_coupling_size_MHz": 42.2, "highest_NQR_line_MHz": 8.9}, "La6": {"Vzz_1e21_V_per_m2": 3.56, "asymmetry": 0.55, "isotope": "139La", "quadrupole_coupling_size_MHz": 17.7, "highest_NQR_line_MHz": 3.68}, "Co1": {"Vzz_1e21_V_per_m2": 11.7, "asymmetry": 0.4, "isotope": "59Co", "quadrupole_coupling_size_MHz": 119, "highest_NQR_line_MHz": 25.1}, "Co2": {"Vzz_1e21_V_per_m2": 11.5, "asymmetry": 0.59, "isotope": "59Co", "quadrupole_coupling_size_MHz": 117, "highest_NQR_line_MHz": 24.1}, "In1": {"Vzz_1e21_V_per_m2": -9.33, "asymmetry": 0.79, "Vzz_axis": "towards a neighbouring Co", "isotope": "115In", "quadrupole_coupling_size_MHz": 174, "highest_NQR_line_MHz": 27.5}, "In2": {"Vzz_1e21_V_per_m2": -9.17, "asymmetry": 0.44, "Vzz_axis": "at 12° to its shortest bond (to Co)", "isotope": "115In", "quadrupole_coupling_size_MHz": 171, "highest_NQR_line_MHz": 28.1}}}, "ground_state": {"method": "r²SCAN", "program": "dft", "energy_above_hull_meV_per_atom": 63, "magnetic_order": "none"}, "notes_on_the_results": {"notes": ["By Löwdin's projections, In1's p orbital along the axis of Vzz holds 0.84 electrons, and the two across it 0.79 each on average; In2's p orbital along the axis of Vzz holds 0.87 electrons, and the two across it 0.79 each on average. These counts move charge from anions to cations, so they compare only between sites with like neighbours, and to about 0.03 electron. In our tests an imbalance of under 0.2 electron followed the gradient poorly.", "At La1, La2, La3, La4, La5, La6, Co1 and Co2, a coarser mesh of k-points may change the gradient by up to a quarter, or by 0.04 × 10²¹ V/m² where it is small.", "Where the asymmetry is near 1, Vzz's sign and axis say little.", "The remaining notes are on the crystal's structure and ground state.", "Another structure of this formula, one built by analogy with a form of La₃CoTl, in space group P6_3/mmc, lies 62 meV per atom below the crystal."]}, "run_times": {"this_property": ["r²SCAN single point with electric field gradients, 2 runs (10 atoms): 1.9 min (720 k-points) and 4.7 min (1,560 k-points) on 16 vCPUs (Intel Xeon).", "r²SCAN single point (10 atoms, 336 k-points): 95 s on 16 vCPUs (Intel Xeon).", "Together these used 2.2 vCPU-hours."]}}